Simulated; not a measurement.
{"formula": "UMo6S8", "space_group": "R-3", "property": "a calculation that gave no result", "of": {"calculation": "small strains"}, "method": {"name": "small strains, for the crystal as relaxed in r²SCAN", "program": "The DFT code for the ground state"}, "notes": ["The remaining notes are on the crystal's structure and ground state.", "A partly filled 5f shell has several states in r²SCAN, and a calculation can end in one that is up to 0.1 eV per atom above the lowest, with another gap and another ranking of the magnetic orders. In our tests, r²SCAN's volumes for metals with moments on uranium ran from 4% too small to 7% too large.", "r²SCAN can give a metal moments that are too large, or that the real one lacks, and can choose the wrong order."], "caution": "The crystal's structure or ground state is in some doubt; see the notes after the results.", "structure": {"cell": {"a": 9.127, "c": 11.418}, "sites": [["U", "3a", 0, 0, 0], ["Mo", "18f", 0.0172, 0.1753, 0.4034], ["S", "6c", 0, 0, 0.2408], ["S", "18f", 0.0019, 0.6232, 0.7492]], "relaxed_in": "r²SCAN", "starting_structure": "a calculated one from the Materials Project"}, "ground_state": {"method": "r²SCAN", "program": "dft", "energy_above_hull_meV_per_atom": 0, "magnetic_order": "ferromagnetic", "kind_of_order_is_decided_in_this_method": false}, "notes_on_the_results": {"notes": ["A strained cell's electrons did not reach self-consistency.", "The remaining notes are on the crystal's structure and ground state.", "The ground state's moments on uranium are the spins alone, without the orbital moments that spin–orbit coupling brings. The real moments on uranium, and their order, may be quite different, and in many such metals they vanish.", "The magnetic order is undecided, since the lowest states are too close to rank with confidence.", "The ground state's Fermi level lies about 0.4 eV below a gap of about 0.7 eV, with 1 hole between them for every 15 atoms. DFT can miss strong correlation in the 5f bands of uranium, so the real states at the Fermi level may be quite different."]}, "run_times": {"this_calculation": ["r²SCAN relaxation in a fixed cell for the elastic constants, with its SCF unconverged, 5 runs (15 atoms, 10×10×10 k-mesh, spin-polarised): from 16 min to 72 min (1 step) on 16 vCPUs (AMD EPYC), summing to 2.6 h.", "r²SCAN relaxation in a fixed cell for the elastic constants (15 atoms, 10×10×10 k-mesh, spin-polarised, 5 steps): 68 min on 16 vCPUs (AMD EPYC).", "Together these used 61 vCPU-hours."]}}